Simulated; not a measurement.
{"formula": "Ag3SbSe2S2", "space_group": "C2", "property": "a calculation that gave no result", "of": {"calculation": "a switching path"}, "method": {"name": "a switching path, for the crystal as relaxed in r²SCAN+rVV10", "program": "The DFT code for the ground state"}, "notes": ["The remaining notes are on the crystal's structure and ground state.", "r²SCAN+rVV10 puts Cu's and Ag's filled d levels too high, so such a compound's gap is typically 0.6 to 1.1 eV too narrow, and can close."], "caution": "The crystal's structure or ground state is in some doubt; see the notes after the results.", "structure": {"cell": {"a": 12.639, "b": 5.698, "c": 6.149, "beta": 118.61}, "sites": [["Ag", "2a", 0, 0, 0], ["Ag", "4c", 0.2191, 0.3434, 0.2694], ["Sb", "2b", 0, 0.4438, 0.5], ["Se", "4c", 0.1435, 0.169, 0.8354], ["S", "4c", 0.1099, 0.6717, 0.3511]], "relaxed_in": "r²SCAN+rVV10", "starting_structure": "a calculated one from the Open Quantum Materials Database"}, "ground_state": {"method": "r²SCAN+rVV10", "program": "dft", "energy_above_hull_meV_per_atom": 42, "magnetic_order": "none"}, "notes_on_the_results": {"notes": ["The polarisation would be the change from a reference, a non-polar structure halfway to the reversed crystal, and each one that DFT was given couldn't be relaxed, or changed too far as it relaxed. The search found only far references, which take a large shear, or a shift of over 1.2 Å for some atom or 0.56 Å as a root mean square. A real crystal may well not switch by so long a route.", "The remaining notes are on the crystal's structure and ground state.", "The crystal's relaxation moved far from the starting structure."]}, "run_times": {"this_calculation": ["The learned potential PET-OMat, screening of polarisation-switching paths (8 atoms, 2 paths): 14 s on 4 vCPUs (AMD EPYC).", "r²SCAN+rVV10 relaxation, 4 runs (8 atoms): from 20 s (240 k-points, 9 steps) to 33 s (120 k-points, 17 steps) on 16 vCPUs (AMD EPYC), summing to 96 s.", "r²SCAN+rVV10 single point, 2 runs (8 atoms): 12 s (540 k-points) and 15 s (588 k-points) on 16 vCPUs (AMD EPYC).", "Together these used 34 vCPU-minutes."]}}